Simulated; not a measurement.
{"material": "amorphous Sb₁₉As₉Se₇₂", "nominal_atomic_percent": {"As": 9.0, "Sb": 19.0, "Se": 72.0}, "how_its_cells_were_made": "A learned potential (a NEP) cooled 6 melts of about 100 atoms (starting temperature 1200 K) at 0.7 K/ps, under 0.3 GPa, and another, PET-MAD, annealed them. VASP, in r²SCAN+rVV10 without spin, then relaxed each glass's atoms and volume at 0 K. The melts were cooled under a load, which was chosen to bring six trial glasses near their measured densities. So fast a quench leaves more disorder than a real glass has, and the composition may really crystallise or unmix.", "cell": "Number 5 of 6. One cell's values scatter about the glass's.", "atoms_in_the_cell": {"As": 9, "Sb": 19, "Se": 72}, "structure": {"method": "A learned potential's quench, last relaxed in r²SCAN+rVV10 by our DFT code.", "cubic_cell_side_angstrom": 14.431, "positions_angstrom": {"As": [[8.44, 3.53, 3.65], [2.34, 3.67, 6.57], [0.29, 14.39, 13.02], [10.73, 8.19, 4.08], [1.47, 11.01, 12.45], [11.04, 2.04, 7.9], [9.3, 4.69, 11.2], [7.41, 13.97, 9.1], [1.83, 3.53, 13.54]], "Sb": [[1.82, 7.28, 13.04], [4.65, 4.91, 3.95], [11.84, 12.39, 7.61], [1.07, 1.06, 8.3], [6.67, 0.7, 2.47], [1.38, 8.89, 9.11], [13.46, 13.47, 4.28], [12.83, 5.3, 13.8], [1.84, 10.23, 4.5], [7.9, 3.75, 7.84], [4.33, 13.55, 7.39], [5.43, 7.85, 11.38], [1.36, 5.21, 2.57], [6.88, 11.31, 1.61], [11.72, 8.69, 0.83], [10.94, 12.14, 11.3], [8.25, 9.68, 8.19], [3.5, 12.88, 1.74], [9.81, 12.47, 4.14]], "Se": [[14.34, 5.92, 7.17], [10.66, 1.19, 1.9], [9.47, 13.07, 6.69], [2.6, 1.24, 6.16], [3.52, 11.09, 11.14], [12.79, 10.71, 14.0], [13.84, 7.2, 0.88], [6.4, 0.17, 11.3], [5.82, 2.72, 0.91], [7.68, 3.46, 12.58], [9.29, 6.57, 12.82], [5.99, 12.0, 8.84], [10.32, 4.55, 0.67], [11.12, 9.0, 6.3], [10.23, 0.61, 4.2], [13.56, 2.42, 6.27], [6.11, 1.0, 7.72], [3.2, 6.55, 10.95], [12.4, 9.68, 3.19], [2.71, 0.18, 12.91], [1.61, 12.82, 4.25], [9.47, 12.4, 1.05], [14.07, 6.72, 4.96], [11.53, 3.37, 2.3], [11.62, 14.01, 9.62], [6.95, 7.32, 4.19], [2.76, 3.17, 3.35], [0.3, 5.49, 11.98], [8.37, 9.43, 10.85], [12.48, 2.74, 11.38], [0.08, 12.64, 11.35], [2.96, 6.94, 3.72], [4.43, 0.05, 3.55], [5.72, 13.29, 0.29], [0.58, 11.26, 8.09], [4.34, 10.57, 2.57], [2.95, 5.32, 0.39], [0.27, 1.82, 11.46], [10.24, 3.96, 6.65], [14.33, 3.18, 0.5], [8.28, 11.71, 11.41], [7.53, 8.16, 2.06], [13.09, 13.61, 1.71], [2.07, 3.39, 8.96], [7.87, 5.77, 9.59], [7.22, 12.22, 4.05], [7.49, 4.33, 1.51], [14.25, 10.04, 6.21], [13.61, 7.54, 8.71], [2.89, 13.86, 9.48], [4.56, 9.79, 12.9], [9.76, 7.58, 7.64], [6.59, 2.42, 4.59], [5.44, 9.58, 5.89], [9.09, 2.1, 9.44], [6.03, 2.48, 11.21], [13.92, 1.59, 4.12], [14.34, 11.69, 1.03], [3.35, 10.41, 6.65], [11.5, 7.24, 12.33], [8.8, 13.98, 13.87], [6.11, 6.36, 13.47], [4.49, 4.73, 6.57], [2.91, 1.62, 0.39], [0.21, 9.19, 11.43], [12.43, 3.6, 9.22], [10.72, 0.15, 12.78], [6.03, 8.22, 7.7], [11.94, 6.07, 4.28], [5.53, 7.81, 0.83], [8.54, 5.68, 4.81], [11.19, 10.45, 9.18]]}}, "density": {"method": "The volume that VASP's r²SCAN+rVV10 gave after the learned potential's quench.", "known_error": "It was about 4% under the measured density in 32 chalcogenide glasses and films.", "g_per_cm3": 4.79}, "thermal_conductivity": {"method": "Calculated by the harmonic theory of Allen and Feldman, in r²SCAN+rVV10 without spin, by our plane-wave PAW DFT code. That relaxed the cell's atoms again at its volume, to 0.003 eV/Å, and found its force constants by perturbation theory, at 300 eV and Γ. They were interpolated to 4×4×4 wavevectors. The long-ranged forces of the Born charges are left out in this cell, where the filled and empty levels at that k-point, which may be a defect's, lie within 0.5 eV, and the levels there are smeared by 0.05 eV. A mode's diffusivity sums its couplings to the others by the heat flux, and we gave that sum's delta function a Gaussian's standard deviation of 0.34 meV, which is four spacings of the lower half of the modes. The modes have Bose–Einstein statistics, and the structure is frozen at every temperature. Anharmonicity, the long free paths of sound waves, any electrons' heat and a film's interfaces are left out.", "known_error": "It usually reads low, and it failed its check on changes. For about 35 chalcogenide glasses and films at room temperature, it gave a median of about 0.75 of the measured value, and 0.6 to 1.15 for eight in ten. Most bulk selenides read about 0.7, as did Ge₂Sb₂Te₅, the best-measured film, while one laboratory's films and two Te-rich glasses mostly read high. It followed the changes among bulk Ge–Ga–Se glasses, but among like tellurides it did worse than assuming none. Other temperatures are unchecked, and many such glasses soften or crystallise below 600 K.", "at_300_k_w_per_m_k": 0.154, "along_x_y_and_z_at_300_k_w_per_m_k": [0.154, 0.152, 0.156], "by_temperature_w_per_m_k": {"100 K": 0.143, "150 K": 0.149, "200 K": 0.152, "250 K": 0.153, "300 K": 0.154, "400 K": 0.155, "500 K": 0.155, "600 K": 0.155}}, "run_times": ["r²SCAN+rVV10 relaxation, perturbation theory and Allen–Feldman sums in our DFT code (100 atoms): 1,107 s on 16 vCPUs (AMD EPYC)."]}